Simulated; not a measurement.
{"material": "amorphous Zr₄₂Al₂₃Hf₁₈Si₁₇ oxide", "nominal_atomic_percent": {"Al": 7.97, "Hf": 6.24, "O": 65.34, "Si": 5.89, "Zr": 14.56}, "how_its_cells_were_made": "The learned potential PET-MAD-S 1.6 cooled 6 melts of about 100 atoms (starting temperature 3300 to 3900 K) at 74 to 87 K/ps, with its pressure corrected to DFT's, to 45% of their starting temperature, and then to 300 K in a few ps. VASP, in r²SCAN+rVV10 without spin, then relaxed each glass's atoms and volume at 0 K. Springs kept the hot anions from pairing. So fast a quench leaves more disorder than a real glass has, and the composition may really crystallise or unmix.", "cell": "Number 1 of 6. One cell's values scatter about the glass's.", "atoms_in_the_cell": {"Al": 8, "Hf": 6, "O": 66, "Si": 6, "Zr": 15}, "structure": {"method": "A learned potential's quench, last relaxed in r²SCAN+rVV10 by our DFT code.", "cubic_cell_side_angstrom": 10.635, "positions_angstrom": {"Al": [[0.01, 0.0, 7.29], [5.73, 1.54, 9.05], [6.53, 7.07, 6.25], [3.69, 10.53, 9.27], [1.44, 1.99, 8.99], [1.62, 8.78, 6.08], [1.31, 7.31, 0.74], [9.99, 1.98, 2.37]], "Hf": [[3.52, 5.46, 3.03], [5.75, 8.57, 10.16], [6.9, 0.21, 1.45], [3.91, 0.92, 3.56], [8.17, 9.76, 8.72], [0.1, 5.3, 5.87]], "O": [[4.57, 1.73, 5.32], [4.35, 3.87, 3.89], [9.08, 4.11, 5.81], [2.3, 4.63, 1.61], [7.7, 9.35, 2.79], [1.6, 8.42, 4.26], [9.89, 3.48, 1.37], [3.86, 8.68, 9.04], [8.19, 4.82, 10.47], [1.84, 6.3, 10.03], [8.91, 1.0, 1.09], [9.75, 0.83, 3.79], [6.39, 6.26, 4.65], [4.31, 2.45, 10.0], [10.37, 5.64, 7.89], [4.0, 7.51, 3.99], [2.05, 1.33, 4.19], [9.98, 10.52, 9.01], [2.35, 7.06, 7.34], [6.66, 8.72, 5.36], [10.6, 3.17, 3.72], [10.52, 9.25, 1.97], [6.73, 5.46, 7.45], [9.36, 8.69, 4.47], [6.37, 9.14, 8.1], [2.02, 3.59, 9.07], [7.58, 6.88, 2.29], [1.71, 5.49, 4.03], [4.98, 7.2, 7.02], [8.77, 3.57, 8.44], [7.1, 1.09, 3.23], [0.18, 7.49, 6.19], [9.66, 5.91, 3.92], [4.8, 1.54, 1.89], [4.98, 10.04, 4.21], [2.85, 9.89, 2.72], [9.19, 7.68, 8.94], [5.52, 9.05, 1.52], [3.4, 9.18, 6.45], [6.6, 6.8, 10.1], [5.25, 0.06, 10.21], [7.38, 4.2, 2.53], [9.5, 1.38, 6.43], [1.19, 1.39, 7.39], [2.54, 7.38, 1.96], [4.56, 0.66, 7.91], [0.7, 10.31, 5.58], [6.65, 3.4, 5.33], [10.55, 6.54, 1.5], [4.57, 5.17, 9.0], [6.68, 2.22, 0.32], [6.97, 0.75, 6.08], [0.9, 8.64, 10.35], [4.9, 4.19, 1.06], [2.16, 0.53, 9.83], [9.09, 9.51, 6.81], [8.34, 6.95, 6.4], [7.59, 9.46, 10.6], [5.11, 6.43, 2.11], [4.48, 4.26, 6.47], [1.08, 9.23, 7.74], [1.27, 3.82, 6.14], [6.07, 3.07, 8.09], [0.01, 2.01, 9.99], [7.53, 1.12, 8.71], [0.82, 1.05, 1.86]], "Si": [[5.39, 4.53, 7.79], [3.68, 7.93, 7.52], [5.0, 3.3, 5.27], [2.84, 8.33, 3.23], [9.34, 8.14, 6.0], [5.13, 2.62, 0.74]], "Zr": [[0.82, 10.32, 3.5], [7.79, 4.88, 4.28], [8.03, 10.58, 4.51], [0.29, 10.6, 0.2], [0.63, 2.11, 5.49], [0.42, 4.78, 2.55], [8.83, 2.78, 10.35], [6.64, 5.46, 1.1], [5.35, 10.24, 6.29], [9.31, 7.75, 2.65], [5.96, 8.03, 3.29], [3.07, 4.61, 10.19], [0.66, 7.44, 8.59], [7.94, 2.57, 6.93], [8.43, 5.77, 8.67]]}}, "density": {"method": "The volume that VASP's r²SCAN+rVV10 gave after the learned potential's quench.", "known_error": "It was 4% from the measured density (root mean square) in 45 oxide glasses and dense films.", "g_per_cm3": 5.36}, "thermal_conductivity": {"method": "Calculated by the harmonic theory of Allen and Feldman, in r²SCAN+rVV10 without spin, by our plane-wave PAW DFT code. That relaxed the cell's atoms again at its volume, to 0.003 eV/Å, and found its force constants by perturbation theory, at 500 eV and Γ. They were interpolated to 4×4×4 wavevectors, with the long-ranged forces of the Born charges. A mode's diffusivity sums its couplings to the others by the heat flux, and we gave that sum's delta function a Gaussian's standard deviation of 1.3 meV, which is four spacings of the lower half of the modes. The modes have Bose–Einstein statistics, and the structure is frozen at every temperature. Anharmonicity, the long free paths of sound waves, any electrons' heat and a film's interfaces are left out.", "known_error": "It usually reads low, and it failed its check on films. For about 55 bulk oxide glasses at room temperature, it gave a median 0.8 of the measured value, and 0.65 to 1.1 for eight in ten. About a quarter of those were measured as diffusivities, which we multiplied by our own heat capacities. For 19 oxide and nitride films the median was 0.8 too, but that range was 0.5 to 1.6, and it predicted the changes between one laboratory's films no better than assuming none. In–Zn and In–Ga–Zn oxides read 0.45 to 0.75, and no oxide of Hf or Zr could be checked. Other temperatures are nearly unchecked, and the cold values can be much lower still, as Si₃N₄'s was at 100 K.", "at_300_k_w_per_m_k": 0.91, "along_x_y_and_z_at_300_k_w_per_m_k": [0.89, 0.894, 0.947], "by_temperature_w_per_m_k": {"100 K": 0.403, "150 K": 0.59, "200 K": 0.732, "250 K": 0.835, "300 K": 0.91, "400 K": 1.01, "500 K": 1.06, "600 K": 1.09}}, "dielectric_response": {"method": "Perturbation theory in r²SCAN+rVV10 by our DFT code, on a shifted 2×2×2 mesh, with the ions' part from the harmonic modes at Γ. One soft mode can dominate that part in a cell.", "known_error": "These weren't themselves checked against measurements. In 356 oxide cells both constants were a median 2% above those of a method in VASP, whose static constant erred by about 25% against measured oxides. That one was 1.6 to 1.8 times too high for five of nine films with much La or Zr, and only 0.4 to 0.6 of the four highest measured constants, those of Nb₂O₅, SrTa₂O₆, LaLuO₃ and a bismuth borate.", "electronic_dielectric_constant": 3.87, "static_dielectric_constant": 18.2, "mean_born_charges_e": {"Al": 3.03, "Hf": 4.84, "O": -2.24, "Si": 3.46, "Zr": 4.93}}, "run_times": ["r²SCAN+rVV10 relaxation, perturbation theory with a field and Allen–Feldman sums in our DFT code (101 atoms): 531 s on 16 vCPUs (AMD EPYC)."]}